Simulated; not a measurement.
{"what": "Modifying a surface, as before an etch: O replaced by 2 Br, on bare monoclinic ZrO₂(-111)", "coverage": "9 exchanges in the cell, which is 6.8 per nm², or 3 for each (1×1) cell of the unreconstructed face", "series": "The coverage changes, through 1, 2, 4, 7 and 9 in the cell.", "method": "Plane-wave PAW DFT in our DFT code, with a smooth cutoff centred on 570 eV, a Γ-centred 2×2 mesh, a dipole correction, and Gaussian smearing of 0.02 eV, extrapolated to zero. Slabs and gases were relaxed in r²SCAN+rVV10. RPBE, rev-vdW-DF2 and HSE06 are single points on the r²SCAN+rVV10 structures and lattice, and of those only rev-vdW-DF2 has dispersion. The cell keeps the untreated lattice, so a modified layer can be strained. Energies have no zero-point, thermal or spin–orbit terms, and none is a barrier. Each slab's energy had a search for lower electronic states, spin-polarised ones included (a lighter one in HSE06). Each gas is the lowest of a few shapes, in each functional's own lowest spin, which needn't be the measured ground state.", "starting_surface": "Zr₃₆O₇₂, over 133.1 Å². The slab was cut from the bulk crystal, with 3 trilayers, of which the lowest is held. Its back is bare and relaxed.", "search": "Basin hopping with short anneals, on the learned potentials PET-MAD-XS and PET-MAD-S (1.6), which have no spin, tried 27,458 structures, with the added atoms on the surface, in its bonds and beneath it. From the lowest, 400 more were tried on another learned potential. In at least one round the lowest there didn't count, as part of its layer had come off or stood too high. The lowest structures on like materials, at a neighbouring coverage (after a further search) and with other added elements were also tried here, first on a learned potential. The structure shown was missed by this coverage's own search, and made from the lowest on a material with other elements of the same groups. The surface's own atoms could move, but none was added or lost beyond the exchange, which fixes only the net composition. A structure didn't count if a molecule had come off, if two like added atoms had bonded, if one lay among the held atoms, or if it stood over 6 Å above the starting top. DFT calculated 22 of them and relaxed 17, with PET-MAD-S choosing the optimiser's steps. The lowest in this cell needn't be the real surface's form, nor one that it can reach.", "known_errors": "This surface's values haven't been checked against measurements. On elemental metals, r²SCAN+rVV10 overbound 14 measured adatoms by a mean 12% of their bonds (0.41 eV), and RPBE erred by 5%. Against nine measured enthalpies of reactions among main-group gases, the bare electronic energies were off by a mean 2% (0.16 eV) in r²SCAN+rVV10, 8% in RPBE, 5% in rev-vdW-DF2 and 2% in HSE06. Against four of tungsten's fluorides, which also lack spin–orbit coupling, r²SCAN+rVV10 overbound by a mean 7% (0.9 eV). Removal energies haven't been checked against measurements, and aren't etch rates. They can jump by several eV between coverages, with how well the hole heals. Of about 1,600 whose remaining atoms another calculation also reached, a fifth were over 10% lower with the rest in its lowest known form. RPBE's removal energies can be far below the others'. In one test each on Si, TiN and HfO₂, relaxing the slabs in RPBE at its own volume raised them by 1, 5 and 19% (up to 0.65 eV), which closed under a fifth of that difference. A second search, twice as hard and from another seed, ended over 0.05 eV a cell above or below the first in 3 of 78 plain overlayers, and in 33 of 76 rebuilt layers. Those 33 differed by a median 3% of the mean reaction energy (0.04 eV), and four by over 10%. On the same structures and one k-point, VASP differed from our DFT code by a mean 0.7% in both 173 reaction energies (0.01 eV) and 100 removal energies (0.03 eV). Lower structures can still have been missed. A rebuilt layer's shift of levels depends on the structure that its search ended in, which all the methods share. In 76 such layers a second search moved it by a mean 22% (0.24 eV) in r²SCAN+rVV10, and by up to 2 eV, with a change of sign. It moved 78 plain overlayers' shifts by a mean 4%, and seven of those by 0.05 to 0.5 eV.", "lowest_structure_in_r²SCAN+rVV10": "Back bonds broken in the cell, besides those of the atoms that were exchanged: 3. Added atoms that lie beneath a neighbour: 5. Atoms other than H, N, O, S and halogens that lie over 1.2 Å from the starting places that they best match: 2 Zr (up to 6.2 Å; 2 lifted by over 1.5 Å, and at most 4.3).", "reaction_energies_eV (negative is downhill)": [{"reaction": "O(surface) + 2 HBr(g) → 2 Br(surface) + H₂O(g)", "mean_from_the_starting_surface": {"r²SCAN+rVV10": -0.82, "RPBE": -0.15, "rev-vdW-DF2": -0.65, "HSE06": -0.56}, "methods_on_its_sign": "they agree", "mean_from_7_to_9_in_the_cell": {"r²SCAN+rVV10": 0.06, "RPBE": 0.46, "rev-vdW-DF2": 0.13, "HSE06": 0.19}}, {"reaction": "O(surface) + Br₂(g) → 2 Br(surface) + 1/2 O₂(g)", "mean_from_the_starting_surface": {"r²SCAN+rVV10": 0.62, "RPBE": 1.26, "rev-vdW-DF2": 0.89, "HSE06": 0.97}, "methods_on_its_sign": "they agree"}], "taking_off_an_atom": {"about": "The energy to take one atom of the surface into the gas, alone or with ligands from within 5 Å. PET-MAD-S ranked up to 12 unlike atoms that have enough within that reach, mostly with only their own and the nearest others, and DFT relaxed what the easiest of those left behind. That had no further search, so each value is an upper bound on its reaction's energy in this cell. A lone atom was taken from a modified site. Bonds and moves are net changes, since a like atom can drop into the hole. Only these products were tried.", "from_this_surface": [{"leaves_as": "ZrBr₄(g)", "its_unpaired_electrons_in_r²SCAN+rVV10": 0, "energy_eV": {"r²SCAN+rVV10": 0.59, "RPBE": -1.32, "rev-vdW-DF2": 0.37, "HSE06": -0.44}, "methods_on_the_sign": "they disagree, though the two with dispersion agree", "bonds_cut": {"Zr–Br": 2}, "net_bonds_gained_by_the_rest": {"Zr–Br": 2}, "its_ligands": "It had 4 of its 4 ligands already.", "atoms_tried": 2, "largest_move_of_the_rest_Å": 1.15}]}, "the_modified_layer": {"about": "All in r²SCAN+rVV10, as means over each group. For the surface's own atoms, two numbers are the values before and after the modification. Bonds are judged by distance. A back bond joins two of the starting surface's atoms, other than H and terminal groups, and counts as broken once it's 25% longer or another atom has gone into it. ICOHP (more negative for a stronger covalent bond, and not a bond energy) and the bond order ICOBI come from our DFT code's own, still provisional projection, and compare only between bonds of the same elements. Bader's charges are left out where their basins are in doubt. Löwdin's depend on the projection, and show only trends.", "added_atoms": [{"atoms": "7 Br, bonded to 1 Zr", "height_over_those_Å": 1.17, "Bader_charge_e": -0.53, "Löwdin_charge_e": -0.23, "Br–Zr": {"length_Å": 2.501, "range_Å": [2.46, 2.58], "ICOHP_eV": -4.84, "ICOBI": 1.08}}, {"atoms": "6 Br, bonded to 2 Zr", "height_over_those_Å": 1.56, "Bader_charge_e": -0.61, "Löwdin_charge_e": -0.2, "Br–Zr": {"length_Å": 2.737, "range_Å": [2.59, 2.87], "ICOHP_eV": -2.98, "ICOBI": 0.52}}, {"atoms": "5 Br, bonded to 2 Zr, with at least one of those over 0.6 Å above it", "height_over_those_Å": 0.38, "Bader_charge_e": -0.64, "Löwdin_charge_e": -0.3, "Br–Zr": {"length_Å": 2.799, "range_Å": [2.65, 2.94], "ICOHP_eV": -2.58, "ICOBI": 0.45}}], "lowest_and_highest_added_atom_over_the_starting_top_Å": [-1.9, 4.96], "mean_distance_to_the_nearest_like_added_atom_Å": {"Br": 3.48}, "the_surface's_atoms": [{"atoms": "4 Zr, bonded to 1 Br of the added atoms", "rise_Å": 0.0, "Bader_charge_e": [2.66, 2.62], "change_of_Löwdin_charge_e": -0.09, "back_bonds_an_atom": {"before": 6.2, "kept": 5.5, "lost_in_the_exchange": 0.8}, "kept_back_bonds": {"to": "O", "length_Å": [2.138, 2.116], "ICOHP_eV": [-4.23, -4.39], "ICOBI": [0.56, 0.568]}}, {"atoms": "7 Zr, bonded to 2 Br of the added atoms", "rise_Å": -0.03, "Bader_charge_e": [2.65, 2.57], "change_of_Löwdin_charge_e": -0.16, "back_bonds_an_atom": {"before": 6.4, "kept": 4.7, "lost_in_the_exchange": 1.7}, "kept_back_bonds": {"to": "O", "length_Å": [2.19, 2.118], "ICOHP_eV": [-3.8, -4.33], "ICOBI": [0.503, 0.568]}}, {"atoms": "1 lifted Zr, bonded to 5 Br of the added atoms", "rise_Å": 4.29, "Bader_charge_e": [2.65, 2.2], "change_of_Löwdin_charge_e": -0.63, "back_bonds_an_atom": {"before": 6.0, "kept": 0.0, "broken": 2.0, "lost_in_the_exchange": 4.0}}, {"atoms": "1 lifted Zr, bonded to 6 Br of the added atoms", "rise_Å": 4.11, "Bader_charge_e": [2.65, 2.21], "change_of_Löwdin_charge_e": -0.6, "back_bonds_an_atom": {"before": 6.0, "kept": 0.0, "broken": 1.0, "lost_in_the_exchange": 5.0}}], "broken_back_bonds_in_the_cell": 3}, "levels_eV": {"about": "The edges are the highest filled and lowest empty levels on the mesh, from the vacuum over the top face. The whole slab's are often states of its untreated back, so the upper half's take only levels with a third or more of their weight above about the starting slab's middle, and can jump by 1 eV or more as a level crosses that share. They are a thin slab's, which may be surface states, and aren't the bulk's ionisation energy or electron affinity.", "edges": {"r²SCAN+rVV10": {"before": {"whole_slab": [-6.85, -2.73], "upper_half": [-6.86, -2.73]}, "after": {"whole_slab": [-7.54, -5.04], "upper_half": [-7.54, -5.04]}}, "HSE06": {"before": {"whole_slab": [-7.54, -2.34], "upper_half": [-7.55, -2.34]}, "after": {"whole_slab": [-8.01, -4.74], "upper_half": [-8.01, -4.74]}}}, "rise_of_the_vacuum_level_over_the_held_atoms'_potential": {"r²SCAN+rVV10": 2.07, "RPBE": 2.0, "rev-vdW-DF2": 1.83, "HSE06": 2.15}}, "other_structures": {"others_that_r²SCAN+rVV10_relaxed_to_within_0.01_to_0.2_eV_a_cell": 0, "some_with_other_sites_or_bonds (which needn't be the next lowest)": [{"r²SCAN+rVV10_energy_above_this_one_eV_a_cell": 0.34, "added_atoms": "8 Br bonded to 2 Zr; 5 Br bonded to 1 Zr; 3 Br bonded to 2 Zr, with at least one of those over 0.6 Å above it; 2 Br bonded to 1 Zr, with at least one of those over 0.6 Å above it. Broken bonds of the surface's own: 3."}, {"r²SCAN+rVV10_energy_above_this_one_eV_a_cell": 0.76, "added_atoms": "10 Br bonded to 2 Zr; 6 Br bonded to 1 Zr; 2 Br bonded to 2 Zr, with at least one of those over 0.6 Å above it. Broken bonds of the surface's own: 5."}, {"r²SCAN+rVV10_energy_above_this_one_eV_a_cell": 1.08, "added_atoms": "6 Br bonded to 1 Zr; 6 Br bonded to 2 Zr; 4 Br bonded to 2 Zr, with at least one of those over 0.6 Å above it; 2 Br bonded to 3 Zr, with at least one of those over 0.6 Å above it. Broken bonds of the surface's own: 5."}]}, "structure": {"about": "Relaxed in r²SCAN+rVV10, in Cartesian Å, and without its 45 deepest atoms.", "cell": [[11.97, 0.0, 0.0], [-4.981, 11.115, 0.0], [0.0, 0.0, 28.0]], "added": ["Br 0.49 7.89 15.77", "Br 2.74 10.85 15.37", "Br 10.49 2.47 15.23", "Br 6.73 3.27 14.79", "Br 1.97 4.51 14.60", "Br 4.18 7.56 14.47", "Br 5.23 11.01 12.54", "Br -0.35 6.24 12.40", "Br 1.67 8.99 12.17", "Br 8.93 3.63 12.09", "Br 6.75 1.07 11.79", "Br 6.96 6.61 11.65", "Br 0.41 2.82 11.61", "Br 3.48 5.72 11.50", "Br -1.97 9.11 11.29", "Br 3.41 1.65 11.08", "Br 5.89 3.85 9.81", "Br 0.23 10.73 8.90"], "others": ["Zr 8.49 1.66 14.02", "Zr 1.81 6.92 13.94", "O 4.05 9.10 10.31", "O -2.33 5.51 10.14", "Zr 5.12 7.43 9.91", "O 9.72 1.68 9.90", "Zr -1.35 3.62 9.88", "Zr 5.23 10.79 9.79", "O 6.43 8.97 9.76", "O 0.23 0.26 9.74", "Zr -1.10 7.01 9.66", "Zr 7.77 1.94 9.51", "O -0.01 5.19 9.49", "O 0.87 7.61 9.45", "Zr 2.27 9.08 9.39", "Zr -3.69 9.64 9.35", "Zr 1.88 5.67 9.34", "Zr 1.60 1.82 9.24", "Zr 7.88 5.59 9.19", "O 3.17 11.09 8.97", "O -3.10 7.59 8.88", "O 2.34 3.80 8.85", "O 3.34 7.23 8.73", "O 8.73 3.68 8.71", "O 2.41 0.02 8.56", "O -0.24 2.69 8.42", "O 6.15 6.59 8.41", "O 5.24 10.38 7.68", "O -1.09 6.72 7.61", "O 4.43 2.79 7.53", "O 7.31 1.93 7.38", "O -4.00 9.40 7.25", "O 1.68 5.75 7.23", "O 2.38 9.25 7.23", "O 8.13 5.63 7.10", "O 1.78 1.93 7.02", "Zr 8.48 0.12 6.81", "Zr 2.90 3.81 6.79", "Zr -2.81 7.60 6.74", "O -1.52 9.19 6.64", "O 4.14 5.47 6.63", "O 9.72 1.73 6.59", "Zr 8.59 3.55 6.50", "Zr 2.98 7.29 6.49", "Zr -2.68 11.06 6.48", "Zr -0.27 2.33 6.33", "O -1.42 4.18 6.32", "Zr 6.05 6.03 6.30", "O 4.93 7.89 6.26", "Zr 0.39 9.71 6.23", "Zr 5.51 2.07 6.10", "Zr 6.21 9.51 6.06", "O 4.25 0.43 6.06", "Zr -0.11 5.78 6.05"]}, "run_times": ["r²SCAN+rVV10 relaxation of the starting surface in our DFT code, with other functionals' single points (108 atoms): 527 s on 16 vCPUs (AMD EPYC).", "r²SCAN+rVV10 relaxations of a gas in our DFT code, with other functionals' single points, 5 runs (2 to 5 atoms): 143 to 800 s each on 8 vCPUs (AMD EPYC, Intel Xeon).", "relaxations with the treatment undone, on the learned potential PET-MAD-S (1.6): 98 s on 16 vCPUs (Intel Xeon 6975P-C).", "HSE06 single points in our DFT code, from r²SCAN+rVV10's states (108 atoms): 49 s on one H200.", "basin hopping on the learned potentials PET-MAD-XS and PET-MAD-S (1.6), 3 runs (117 atoms): 3,501 to 5,032 s each on 16 vCPUs (AMD EPYC, Intel Xeon).", "random changes to structures, with no calculation, 2 runs: 7 s each on 4 vCPUs (Intel Xeon).", "relaxations with a learned potential, and not DFT, 5 runs (117 atoms): 2 to 46 s each on one shared H100.", "r²SCAN+rVV10 relaxations of a coverage's candidates in our DFT code, with other functionals' single points, 3 runs (117 atoms): 555 to 2,622 s each on 16 vCPUs (AMD EPYC, AMD EPYC 9755).", "r²SCAN+rVV10 relaxations of the surfaces that products leave behind, in our DFT code, with other functionals' single points (112 atoms): 1,262 s on 16 vCPUs (AMD EPYC 9755).", "HSE06 single points in our DFT code, from r²SCAN+rVV10's states (117 atoms): 90 s on one H100."]}